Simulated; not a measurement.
{"formula": "Zr2ON2", "space_group": "P1", "property": "surface energy and band edges", "of": {"face": "(1 1 1)", "terminations": ["3 N, with 3 N at 0.25 Å and 6 N at 0.45 Å beneath it as cut", "ON2, with O2N at 0.26 Å beneath it as cut"]}, "method": {"name": "r²SCAN on a slab", "program": "dft"}, "notes": ["The cut breaks 9.0 Zr–N (2.11 to 2.25 Å) and 4.5 Zr–O (2.16 to 2.32 Å) bonds per nm², for the two new faces together.", "The slab's two sides differ, so its energy and stress are their means, and any pair of numbers is in the order of the terminations.", "The slab is bare and stoichiometric. A learned potential (PET-OMat) chose its cut.", "The remaining notes are on the crystal's structure and ground state.", "The gap in r²SCAN is typically 20 to 30% too narrow, by our tests."], "caution": "Some of these results are doubtful; see the notes after them.", "structure": {"cell": {"a": 8.772, "b": 8.777, "c": 8.796, "alpha": 109.43, "beta": 109.42, "gamma": 109.43}, "sites": [["Zr", "1a", 0, 0, 0], ["Zr", "1a", 0.0034, 0.5009, 0.4927], ["Zr", "1a", 0.0417, 0.7843, 0.3204], ["Zr", "1a", 0.2204, 0.7494, 0.0427], ["Zr", "1a", 0.2468, 0.0384, 0.7793], ["Zr", "1a", 0.255, 0.5306, 0.274], ["Zr", "1a", 0.2833, 0.3145, 0.5337], ["Zr", "1a", 0.4686, 0.2919, 0.2493], ["Zr", "1a", 0.5011, 0.0689, 0.5691], ["Zr", "1a", 0.5083, 0.5642, 0.0707], ["Zr", "1a", 0.5472, 0.7828, 0.8189], ["Zr", "1a", 0.7258, 0.2554, 0.0321], ["Zr", "1a", 0.7561, 0.5425, 0.7958], ["Zr", "1a", 0.7682, 0.0334, 0.2855], ["Zr", "1a", 0.7939, 0.8163, 0.5347], ["Zr", "1a", 0.9738, 0.2852, 0.7532], ["O", "1a", 0.2691, 0.9977, 0.0209], ["O", "1a", 0.2881, 0.5862, 0.5601], ["O", "1a", 0.4779, 0.9811, 0.7651], ["O", "1a", 0.4828, 0.814, 0.0487], ["O", "1a", 0.5336, 0.2929, 0.51], ["O", "1a", 0.7093, 0.0237, 0.5082], ["O", "1a", 0.7205, 0.2746, 0.3046], ["O", "1a", 0.9924, 0.5461, 0.7497], ["N", "1a", 0.0186, 0.7618, 0.5628], ["N", "1a", 0.0258, 0.2645, 0.5219], ["N", "1a", 0.0286, 0.0806, 0.7959], ["N", "1a", 0.2144, 0.2612, 0.255], ["N", "1a", 0.222, 0.4937, 0.0114], ["N", "1a", 0.2513, 0.0718, 0.5507], ["N", "1a", 0.3071, 0.8094, 0.3191], ["N", "1a", 0.4964, 0.303, 0.0142], ["N", "1a", 0.5145, 0.5245, 0.8152], ["N", "1a", 0.528, 0.5654, 0.3303], ["N", "1a", 0.7394, 0.7598, 0.7379], ["N", "1a", 0.7636, 0.3014, 0.8239], ["N", "1a", 0.7889, 0.7995, 0.2727], ["N", "1a", 0.7944, 0.0447, 0.0563], ["N", "1a", 0.9824, 0.4986, 0.2432], ["N", "1a", 0.984, 0.7709, 0.0531]], "relaxed_in": "r²SCAN", "starting_structure": "a calculated one from the Materials Project", "slab": {"atoms": 240, "thickness_A": 17.6, "surface_cell": {"a": 14.32, "b": 14.34, "gamma": 60.1}}}, "values": {"mean_surface_energy_J_per_m2": null, "ionisation_energy_eV": null, "electron_affinity_eV": null}, "ground_state": {"method": "r²SCAN", "program": "dft", "energy_above_hull_meV_per_atom": 0, "magnetic_order": "none"}, "notes_on_the_results": {"notes": ["As cut, the slab has an electric field inside, from a polar cut or from charge that passes between its sides, and it wasn't relaxed. Another termination of this face needn't have one. Such a field tilts a slab's levels, and makes its energy depend on its thickness. So its figures are unreliable, and none is given as a value."], "on_the_method": {"known_error": "None applies, since it gives no value."}}, "run_times": {"this_property": ["The learned potential PET-OMat, first guess at the structure, which DFT may not use (40 atoms): 12 s on 4 vCPUs (AMD EPYC).", "The learned potential PET-OMat, screening and relaxations of candidate slabs, 7 runs: from 86 s (at most 128 atoms, 1 face) to 6.5 min (at most 128 atoms, 12 faces) on 16 vCPUs, summing to 19 min.", "r²SCAN single point, 27 runs: from 10 s (40 atoms, 36 k-points) to 13 min (120 atoms, 49 k-points, cell with vacuum) on 16 vCPUs, summing to 97 min.", "r²SCAN single point with band energies, 2 runs (40 atoms, bands at 1 k-point): 14 s (18 k-points) and 23 s (3×3×3 k-mesh) on 16 vCPUs (Intel Xeon).", "HSE06 single point with band energies (40 atoms, 3×3×3 k-mesh, bands at 2 k-points): 69 s on 32 vCPUs (AMD EPYC).", "Together these used 32 vCPU-hours.", "These runs were for 10 cuts of its faces together."]}}